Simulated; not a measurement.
{"property": "core-level binding energies and their shifts (XPS)", "surface": "bare AlN(10-10)", "species": "XeF2 (xenon difluoride), after a reaction on the surface. It is split into Xe (bonded to the surface's Al) and 2 × F (bonded to the surface's Al). Within the adsorbate 2 Xe–F bonds opened.", "structure_from": "r²SCAN+rVV10 in our DFT code relaxed it, after a search with a learned potential. That search was for the whole adsorbate and met this product on the way, so other products may lie lower, and the barrier to it wasn't calculated. In that functional it lies at -7.11 eV from the clean slab and the free adsorbate.", "series": ["Core levels of the products of the adsorption of fluorinating gases on bare AlN(10-10), changing the gas", "Core levels of the products of the adsorption of XeF2 on the bare nonpolar faces of hexagonal semiconductors, changing the compound"], "slab": "The slab was cut from the bulk crystal, with 4 bilayers and a bare, relaxed back. The lowest 2 are held. Here its cell has 48 Al, 48 N, Xe and 2 F in all, on 0.93 nm², which makes 1.08 of the added species per nm².", "definition": "A binding energy is the energy that takes one electron out of that atom's core shell, with the other electrons relaxed and the nuclei held, as in the main line of an X-ray photoelectron spectrum (XPS). It counts from the clean face's vacuum level, with the substrate's own lines held where they are on the clean face, as spectra are aligned in practice. A measured spectrum counts from the sample's Fermi level, and so lies several eV lower, so it's the distances between the lines here, the substrate's included, that compare with one. A shift is this line less the other, so that a positive one is a higher binding energy. Its initial-state part is the change in the depth of the shell's Kohn–Sham level without a hole, and its final-state part is the rest, which is negative where the hole is better screened. Satellites, multiplets and vibrations are left out.", "method": "Plane-wave PAW DFT in VASP 6.6.1, in r²SCAN, HSE06 and PBEsol, all on that one structure, with a cutoff of 450 eV, real-space projectors, Gaussian smearing of 0.05 eV, the Γ point, and the Coulomb kernel cut off across the vacuum. The PAW files are Al_GW, N_GW, Xe_GW and F. Each energy is the difference of two self-consistent total energies, with and without the hole (ΔSCF). The hole is spherical and has no spin, and the rest of the core is frozen. The runs are spin-polarised, with the total moment held at 0 μB. The electron leaves the slab. Our own classical correction turns the thin slab, with a hole in every cell, into a thick solid with one hole. It treats the hole as a charge in a layered dielectric (after Komsa and Pasquarello, Phys. Rev. Lett. 110, 095505, 2013), whose permittivity is the slab's own answer to a field in r²SCAN. With a hole the bands' fillings are held, with few or no empty bands, so VASP's warnings of too few bands and of their order are expected. The energy is minimised until a step gains under 3 meV, or for at most 21 steps (twice, if those still gain over 30), in PBEsol from the ground state's orbitals, and then in each other functional from the last one's. That aims at the state which grows out of the ground state, though where the hole pulls an empty level down, electrons can drift into it. Charges are Bader's, from critic2, and count the hole's own. They're only a rough guide to a shift, since a hole makes its atom's basin swell, and the border between two atoms of one element moves easily. So a species' gain of Bader electrons overstates what the hole draws from the slab, most of all where its atom is bonded to the surface. A bond here is a distance within about 0.4 Å of the sum of two covalent radii.", "scale": "The calculation gives only differences, so each functional is made to match one measured line of each element, which no shift depends on: Xe 3d5/2 at 676.7 eV in Xe gas (as given by Schippers et al., 2014); F 1s at 694.31 eV in HF gas (as given by Beach, 1985); Al 2p3/2 at 72.7 eV from the Fermi level in aluminium (as given by Preobrajenski et al., 2021), with HSE06 made to match r²SCAN on AlCl3 gas instead; N 1s at 405.52 eV in NH3 gas (as given by Jana and Herbert, 2023). ", "known_errors": "Our lab check was on OH, water and small molecules on oxides, half of them on TiO₂. r²SCAN missed 14 measured shifts between two lines of one element in one sample by 0.30 eV on average, or 11% of their mean size (HSE06 by 0.31 eV and PBEsol by 0.29 eV), and by 1.1 at most, and had the right sign in 14 of the 14 of 0.2 eV or more. It missed 4 distances between lines of unlike elements by 0.34 eV on average, or 0.16% (HSE06 by 0.26 eV and PBEsol by 0.53 eV), and by 0.5 at most. That met our own marks. It had no case like this one, with such a species on this sort of substrate, so these values' errors may be larger. The scale of Al is set in a metallic crystal, and carries over to other materials less well. On such scales r²SCAN's binding energies of gases were off from measurements by -0.1 to +0.1 eV for Sn, -1.2 to -0.3 eV for Ti, -1.1 to -0.3 eV for Cr, +0.3 to +0.4 eV for Fe and +0.2 to +0.9 eV for Co (at most 0.3%), and no other element was tested. A distance between such a line and another element's has that error too, and shifts between like compounds should be surer. On the molecules by which we chose the PAW files, r²SCAN's shifts differed on average from those of all-electron PySCF, whose whole core relaxes, by 0.04 eV for Xe (1%; 2 molecules; 0.05 eV in the final-state part alone), 0.03 eV for F (3%; 8 molecules; 0.01 eV in the final-state part alone), 0.15 eV for Al (6%; 6 molecules; 0.09 eV in the final-state part alone) and 0.04 eV for N (1%; 8 molecules; 0.02 eV in the final-state part alone). In tests on a few insulators and semiconductors, a line moved by 0.03 eV on average and 0.16 at most with the holes twice as far apart, at the same coverage (21 holes, in PBEsol); by 0.03 eV on average and 0.10 at most with a thicker slab (9 holes, in PBEsol); by 0.01 eV on average and 0.08 at most with a finer k-mesh (15 holes, in PBEsol); by 0.03 eV on average and 0.13 at most with a cutoff of 600 eV and exact projectors (9 holes, in r²SCAN). Between our thin slabs of one compound, the distance of the substrate's own lines from each other varies by up to about 0.4 eV (0.7 in SrTiO₃). No shift of a surface species from a free molecule was checked against measurements, and such a one also has the error of the face's vacuum level. The lines are for this coverage, and include the field of the species in the other cells. In three PBEsol tests outside metals, a quarter of the coverage moved a line by 0.14 to 0.37 eV, or 14 to 27% of the species' change to the vacuum level. A line also depends on its structure: bonds 0.02 Å shorter moved one molecule's Hf 4f by 0.22 eV.", "substrate": {"about": "Its own lines are of a hole on one atom near the clean slab's middle, which is only 4 Å under its outermost atoms, moved by their initial-state shifts to the mean of that element's atoms there.", "binding_energy_eV": {"Al 2p3/2": {"r²SCAN": 77.53, "HSE06": 77.4, "PBEsol": 77.48}, "N 1s": {"r²SCAN": 401.11, "HSE06": 401.12, "PBEsol": 401.35}}, "electronic_permittivity_in_the_slab's_middle_in_r²SCAN": 4.4, "change_of_the_vacuum_level_from_the_clean_face's_in_r²SCAN_eV": 0.53}, "lines": [{"line": "Xe 3d5/2", "atom": "Xe1", "which_is": "Xe, bonded to Al of the surface", "atoms_like_it_with_itself": 1, "bond_lengths_ang": {"surface Al": [2.96]}, "height_over_the_clean_face's_outermost_heavy_atom_ang": 2.7, "binding_energy_eV": {"r²SCAN": 675.62, "HSE06": 675.59, "PBEsol": 675.49}, "shifts": [{"from": "free XeF2's Xe bonded to 2 F", "eV": {"r²SCAN": -3.99, "HSE06": -4.24, "PBEsol": -3.99}, "initial-state_part_in_r²SCAN_eV": -2.6, "final-state_part_in_r²SCAN_eV": -1.39}], "in_r²SCAN": {"bader_charge_without_and_with_the_hole_e": [0.02, 0.91], "species'_gain_of_bader_electrons_with_the_hole": 0.12, "correction_for_the_hole's_images_already_included_eV": 3.83}}, {"line": "F 1s", "atom": "F2", "which_is": "F, bonded to Al of the surface", "atoms_like_it_with_itself": 2, "bond_lengths_ang": {"surface Al": [1.67]}, "height_over_the_clean_face's_outermost_heavy_atom_ang": 1.6, "binding_energy_eV": {"r²SCAN": null, "HSE06": null, "PBEsol": null}, "in_r²SCAN": {"range_of_the_like_atoms'_initial-state_shifts_from_this_one_eV": [0.0, 0.07]}}, {"line": "Al 2p3/2", "atom": "Al3", "which_is": "surface Al bonded to 3 N, and to F of the species", "atoms_like_it_with_itself": 2, "bond_lengths_ang": {"N": [1.87, 1.88, 1.88], "species F": [1.67]}, "height_over_the_clean_face's_outermost_heavy_atom_ang": 0.0, "binding_energy_eV": {"r²SCAN": null, "HSE06": null, "PBEsol": null}}, {"line": "Al 2p3/2", "atom": "Al4", "which_is": "surface Al bonded to 3 N, and to Xe of the species", "atoms_like_it_with_itself": 1, "bond_lengths_ang": {"N": [1.77, 1.85, 1.85], "species Xe": [2.96]}, "height_over_the_clean_face's_outermost_heavy_atom_ang": -0.1, "binding_energy_eV": {"r²SCAN": 78.2, "HSE06": 78.16, "PBEsol": 78.07}, "shifts": [{"from": "the substrate's own line", "eV": {"r²SCAN": 0.67, "HSE06": 0.76, "PBEsol": 0.59}, "initial-state_part_in_r²SCAN_eV": 0.56, "final-state_part_in_r²SCAN_eV": 0.11}], "in_r²SCAN": {"bader_charge_without_and_with_the_hole_e": [2.36, 2.52], "correction_for_the_hole's_images_already_included_eV": 3.32}}], "agreement_of_the_functionals": {"shifts_whose_sign_they_agree_on": 2, "shifts_whose_sign_they_disagree_on": 0, "their_mean_span": "0.21 eV, or 9% of the shifts' mean size"}, "clean_face's_top_atoms'_binding_energies_in_r²SCAN_eV": ["Al bonded to 3 N, 0.2 Å deep: 78.31", "Al bonded to 4 N, 0.8 Å deep: 77.14"], "structure": {"about": "In Å, with z along the outward normal. The atoms with lines are numbered, and the rest of the species and the slab's nearest atoms follow.", "cell_ang": [[10.556, 0.0, 0.0], [-4.685, 8.773, 0.0], [0.0, 0.0, 22.0]], "atoms": ["Xe1 0.00 0.00 0.00", "F2 0.43 6.08 -1.08", "Al3 0.22 6.50 -2.68", "Al4 -0.24 0.79 -2.84", "F 2.79 1.71 -1.08", "Al 2.56 2.11 -2.68", "N -1.08 2.34 -2.73", "N 1.45 0.88 -3.57", "N -1.27 -0.58 -3.55", "N -0.66 8.14 -2.94", "N -0.88 5.27 -3.59", "N 1.85 6.73 -3.58", "Al -0.06 3.58 -3.56", "Al -2.72 2.12 -3.48", "N -0.49 11.11 -3.58", "N 1.69 3.75 -2.94", "Al 1.18 1.42 -5.38", "Al -1.56 -0.04 -5.39", "Al -2.41 7.96 -3.55", "Al 2.80 5.11 -3.55", "Al -2.58 5.17 -2.92", "Al 2.88 8.09 -2.92", "Al -1.16 5.81 -5.39", "Al 1.56 7.26 -5.39", "Al -5.06 6.51 -3.48", "Al 0.46 9.49 -3.55", "N -3.41 6.71 -2.73", "N -2.46 1.63 -5.37", "N 0.29 3.09 -5.38"]}, "run_times": ["the ground state of a slab in VASP, in PBEsol and then r²SCAN and then HSE06, with its answer to a field (99 atoms): 1,289 s on 16 vCPUs (AMD EPYC).", "a core hole of a slab in VASP, in PBEsol and then r²SCAN and then HSE06, 4 runs (99 atoms): 521 to 921 s each on 16 vCPUs (Intel Xeon)."]}